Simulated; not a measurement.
{"material": "amorphous SiO₂/largely crystalline HfO₂ with an oxide layer of 50% Ba and 50% Te", "family": "dipole layers between amorphous silica and largely crystalline hafnia", "design": {"dopant": "Te", "codopant": "Ba", "share": 50}, "added_cations_1e14_per_cm2": {"Ba": 3.63, "Te": 3.63}, "method": "Learned potentials made this structure. NEP89 quenched the two films, and PET-MAD relaxed them, and then, with every mass set to 25 u, melted the middle of the stack at 5000 K, held it at 3200 K for 4.5 ps, cooled it to 1400 K in 9 ps and then to 100 K, and relaxed it. r²SCAN at 500 eV (PAW, Γ point, dipole correction) then relaxed it for up to 12 steps, towards 0.12 eV/Å. Atoms tagged 0 stayed where the potentials put them, and those tagged 2 moved as one body. The undoped stacks' and crystalline oxides' values were calculated beforehand in the DFT code, with the same PAW files. A threshold shift is the vacuum step of a blank, which is the same stack with a layer of HfO₂, less this stack's.", "check_against_measurements": "This method missed its check: for six elements, differences between mean shifts were 0.32 V off, where 0.25 was allowed and predicting no change gives 0.44. That supports a large change's direction, and not its size. The other quantities are unchecked. No measured shift was compared for Ba. No measured shift was compared for Te.", "limits": "There is no silicon channel, gate metal or fixed charge, and the layer was put at the interface by hand. The potentials have no explicit long-range electrostatics. PET-MAD's energies favour large dipoles more than r²SCAN's do, so it probably exaggerates differences between layers. The slab's free faces can set its gap. The melt's height is fixed by an assumed volume for each oxide, which the added thickness mostly repeats.", "note": "This is one small glass. Its step scatters from glass to glass by 0.6 to 1.2 V, depending on the layer, so only the mean of many is a prediction. A state's shares are as the DFT code divides it among the atoms, and another division would give other shares.", "zero_of_the_shifts": "The blank only adds HfO₂ to HfO₂, which should shift nothing, yet its vacuum step lies 0.26 ± 0.05 V from that of the stack with no layer, for an unknown cause. So the zero of these shifts is unsure by about that much, and those from the blank were mostly more negative than the measured ones.", "threshold_shift_of_all_cells_V": {"mean": -1.042, "standard_error": 0.08, "cells": 127, "mean_from_the_stack_with_no_layer": -0.766}, "r2SCAN": {"vacuum_step_hafnia_less_silica_eV": -0.068, "slab_gap_eV": 3.12, "highest_filled_state_shares": {"O": 0.94, "Si": 0.0, "Hf": 0.05, "Te": 0.0, "Ba": 0.0}, "lowest_empty_state_shares": {"O": 0.46, "Si": 0.06, "Hf": 0.0, "Te": 0.48, "Ba": 0.0}, "threshold_shift_V": -1.622, "largest_force_left_eV_per_angstrom": 0.061, "dopants": {"Ba": {"effective_coordination_number": 5.57, "oxygen_bond_angstrom": 2.713, "share_of_its_oxygens_on_Si": 0.3, "share_of_its_oxygens_on_Hf": 0.55}, "Te": {"effective_coordination_number": 3.26, "oxygen_bond_angstrom": 1.921, "share_of_its_oxygens_on_Si": 0.46, "share_of_its_oxygens_on_Hf": 0.23}}, "Si_O_Si_bridges": 43, "oxygens_on_one_Si": 10, "O_O_bonds": 0}, "structure_from_the_learned_potentials": {"cell_angstrom": [10.5, 10.5, 30.0], "elements": "O O O O O O O O O Si O O Si Si O Si Si Si O O O O O O O Si O O O O O Si O O O O O O O O O O Si Si Si O Si O O O Si O O O Si Si O O Si Si Si O Si O Si Si O O Si O Si Si O Hf O O O O O O O Hf Hf O O O Hf Hf O Hf O O O Hf Hf O Hf O O O Hf O O O O O O Hf O O O O Hf O O Hf O Hf Hf O O O O Hf O Hf O O O O O Hf O Hf Hf O Hf Hf O Hf O Hf O O Te Te O Ba O O Ba O O O Ba O Te O O O O Te O Ba", "tags": "10010001001010111010110111011000110111100011001000000010111011111011000022212112122111212112221111111212121121222111112212211211122222122122212211111111111111111111", "positions_angstrom": [[4.351, 2.99, 8.927], [7.977, 2.748, 7.076], [0.426, 9.484, 7.658], [1.379, 1.205, 12.52], [2.584, 2.646, 5.948], [4.185, 0.449, 6.41], [9.515, 9.741, 5.472], [1.8, 5.931, 10.191], [2.039, 4.202, 7.975], [7.746, 1.691, 8.272], [7.917, 8.374, 11.314], [6.371, 1.012, 7.815], [3.091, 1.969, 9.302], [0.568, 9.525, 6.032], [5.368, 3.469, 13.994], [5.068, 4.371, 9.502], [1.492, 6.854, 11.515], [9.56, 9.828, 8.446], [6.308, 10.244, 10.426], [1.297, 8.131, 5.534], [8.338, 5.844, 10.507], [3.812, 0.769, 10.123], [8.597, 4.931, 5.834], [9.748, 9.579, 9.98], [7.513, 2.27, 9.754], [0.205, 4.87, 13.319], [0.085, 3.268, 6.446], [6.721, 6.023, 12.678], [5.036, 7.829, 10.802], [8.351, 9.051, 7.691], [9.152, 0.88, 8.276], [5.559, 10.349, 7.068], [1.334, 5.989, 12.882], [0.078, 7.585, 11.293], [2.138, 6.81, 7.71], [2.046, 2.688, 10.315], [9.998, 9.668, 12.627], [5.735, 1.799, 11.717], [9.237, 5.472, 12.962], [9.245, 4.48, 8.418], [2.243, 1.184, 8.101], [7.773, 6.522, 7.786], [7.973, 5.254, 12.002], [4.224, 8.363, 12.115], [9.147, 3.828, 6.91], [1.614, 5.299, 5.652], [4.501, 3.969, 12.687], [8.038, 7.598, 5.449], [1.598, 0.23, 5.699], [6.657, 4.666, 9.045], [1.607, 3.85, 6.456], [4.051, 5.562, 8.968], [10.165, 6.702, 6.814], [6.602, 9.758, 5.928], [7.313, 2.199, 11.348], [1.216, 6.734, 6.375], [0.496, 3.648, 12.262], [4.964, 7.867, 13.486], [5.03, 0.48, 11.103], [2.69, 1.112, 6.531], [5.483, 6.318, 13.687], [2.696, 7.921, 11.873], [9.475, 8.778, 11.351], [4.384, 9.995, 12.249], [1.709, 2.627, 11.911], [8.066, 5.465, 8.966], [5.008, 4.241, 11.139], [8.187, 1.011, 11.961], [8.619, 6.443, 6.413], [5.19, 9.317, 8.3], [2.451, 5.576, 8.723], [8.099, 9.102, 6.079], [5.605, 3.896, 22.734], [4.135, 7.396, 24.121], [2.84, 2.149, 24.496], [2.757, 5.117, 18.397], [5.282, 9.146, 24.547], [6.924, 5.479, 20.87], [8.048, 3.875, 16.071], [8.135, 3.898, 22.544], [7.199, 10.419, 18.754], [6.722, 5.646, 23.025], [1.471, 2.149, 23.021], [0.449, 0.42, 14.963], [1.553, 5.802, 20.922], [0.423, 3.837, 19.478], [1.472, 9.148, 23.019], [0.542, 7.456, 20.213], [0.033, 2.146, 24.548], [5.492, 9.416, 19.33], [3.787, 7.177, 16.938], [2.841, 9.151, 24.494], [2.839, 5.652, 24.495], [4.135, 0.396, 24.124], [2.474, 4.142, 20.129], [4.632, 9.969, 17.455], [5.906, 3.874, 19.842], [1.837, 2.164, 20.869], [5.464, 2.241, 16.632], [9.77, 9.664, 17.171], [2.741, 8.726, 17.675], [2.885, 7.398, 22.537], [9.458, 1.705, 20.126], [5.28, 5.645, 24.546], [8.36, 6.556, 17.11], [8.09, 5.649, 24.5], [2.243, 0.205, 18.471], [8.325, 0.092, 20.366], [0.355, 3.899, 22.735], [6.789, 9.133, 20.956], [0.356, 7.398, 22.734], [0.034, 9.148, 24.547], [9.386, 7.398, 24.127], [9.293, 8.803, 20.228], [9.441, 6.139, 20.11], [6.085, 3.977, 15.946], [4.431, 0.388, 20.062], [2.525, 0.354, 20.478], [4.134, 3.895, 24.125], [8.135, 0.398, 22.542], [1.461, 9.196, 20.917], [8.092, 2.15, 24.501], [8.137, 7.397, 22.542], [4.039, 1.511, 17.81], [4.39, 5.136, 20.365], [6.723, 2.148, 23.026], [1.888, 9.044, 15.868], [8.118, 4.024, 18.809], [3.831, 8.161, 19.406], [2.885, 0.398, 22.538], [5.607, 0.398, 22.734], [9.388, 0.396, 24.125], [0.356, 0.398, 22.73], [1.47, 5.649, 23.021], [4.415, 6.304, 18.65], [5.282, 2.147, 24.551], [6.723, 9.147, 23.024], [7.784, 7.248, 20.367], [5.609, 7.397, 22.733], [9.385, 3.897, 24.128], [8.091, 9.15, 24.499], [9.257, 3.681, 20.458], [2.883, 3.898, 22.54], [0.032, 5.648, 24.549], [6.456, 8.501, 9.72], [10.464, 9.158, 15.539], [3.112, 3.107, 12.698], [0.238, 1.663, 17.59], [6.348, 7.496, 18.9], [5.645, 4.765, 17.853], [7.058, 8.758, 16.357], [4.146, 2.846, 19.32], [5.83, 5.954, 15.206], [4.15, 5.502, 13.186], [2.589, 5.039, 15.845], [7.664, 3.658, 11.943], [9.493, 0.847, 13.446], [1.196, 7.701, 18.421], [2.659, 2.217, 16.633], [8.45, 10.281, 14.659], [6.879, 2.397, 20.812], [9.1, 4.911, 17.3], [0.355, 4.538, 14.866], [3.024, 0.762, 14.408]]}, "structure_after_r2SCAN": {"cell_angstrom": [10.5, 10.5, 30.0], "elements": "O O O O O O O O O Si O O Si Si O Si Si Si O O O O O O O Si O O O O O Si O O O O O O O O O O Si Si Si O Si O O O Si O O O Si Si O O Si Si Si O Si O Si Si O O Si O Si Si O Hf O O O O O O O Hf Hf O O O Hf Hf O Hf O O O Hf Hf O Hf O O O Hf O O O O O O Hf O O O O Hf O O Hf O Hf Hf O O O O Hf O Hf O O O O O Hf O Hf Hf O Hf Hf O Hf O Hf O O Te Te O Ba O O Ba O O O Ba O Te O O O O Te O Ba", "tags": "10010001001010111010110111011000110111100011001000000010111011111011000022212112122111212112221111111212121121222111112212211211122222122122212211111111111111111111", "positions_angstrom": [[4.362, 2.988, 8.823], [7.977, 2.748, 7.076], [0.426, 9.484, 7.658], [1.328, 1.21, 12.382], [2.584, 2.646, 5.948], [4.185, 0.449, 6.41], [9.515, 9.741, 5.472], [1.798, 5.911, 10.183], [2.039, 4.202, 7.975], [7.746, 1.691, 8.272], [7.91, 8.358, 11.285], [6.371, 1.012, 7.815], [3.119, 1.982, 9.268], [0.568, 9.525, 6.032], [5.32, 3.388, 13.868], [5.064, 4.352, 9.453], [1.486, 6.838, 11.501], [9.56, 9.828, 8.446], [6.351, 10.216, 10.377], [1.297, 8.131, 5.534], [8.398, 5.834, 10.484], [3.86, 0.804, 10.096], [8.597, 4.931, 5.834], [9.751, 9.564, 9.969], [7.503, 2.29, 9.733], [0.181, 4.833, 13.245], [0.085, 3.268, 6.446], [6.69, 6.023, 12.483], [5.022, 7.803, 10.732], [8.351, 9.051, 7.691], [9.152, 0.88, 8.276], [5.559, 10.349, 7.068], [1.316, 5.964, 12.858], [0.074, 7.559, 11.258], [2.138, 6.81, 7.71], [2.077, 2.731, 10.247], [9.998, 9.632, 12.602], [5.787, 1.748, 11.705], [9.213, 5.481, 12.969], [9.245, 4.48, 8.418], [2.243, 1.184, 8.101], [7.773, 6.522, 7.786], [7.991, 5.238, 11.96], [4.233, 8.32, 12.06], [9.147, 3.828, 6.91], [1.614, 5.299, 5.652], [4.452, 3.934, 12.61], [8.038, 7.598, 5.449], [1.598, 0.23, 5.699], [6.657, 4.666, 9.045], [1.607, 3.85, 6.456], [4.051, 5.562, 8.968], [10.165, 6.702, 6.814], [6.602, 9.758, 5.928], [7.352, 2.183, 11.333], [1.216, 6.734, 6.375], [0.432, 3.672, 12.118], [4.998, 7.823, 13.415], [5.08, 0.456, 11.053], [2.69, 1.112, 6.531], [5.516, 6.267, 13.574], [2.696, 7.897, 11.853], [9.473, 8.757, 11.335], [4.414, 9.948, 12.165], [1.655, 2.644, 11.819], [8.066, 5.465, 8.966], [4.972, 4.153, 11.07], [8.272, 1.014, 11.889], [8.619, 6.443, 6.413], [5.19, 9.317, 8.3], [2.451, 5.576, 8.723], [8.099, 9.102, 6.079], [5.842, 3.656, 22.354], [4.372, 7.157, 23.741], [3.076, 1.91, 24.116], [2.991, 4.904, 18.09], [5.519, 8.906, 24.167], [7.173, 5.254, 20.505], [8.215, 3.742, 15.738], [8.371, 3.658, 22.164], [7.415, 10.202, 18.381], [6.958, 5.406, 22.645], [1.708, 1.909, 22.641], [0.508, 0.256, 14.822], [1.778, 5.581, 20.548], [0.647, 3.622, 19.144], [1.709, 8.908, 22.639], [0.768, 7.226, 19.837], [0.27, 1.906, 24.168], [5.726, 9.213, 18.974], [3.995, 6.963, 16.632], [3.077, 8.911, 24.114], [3.075, 5.412, 24.115], [4.372, 0.156, 23.744], [2.717, 3.905, 19.8], [4.842, 9.754, 17.088], [6.146, 3.659, 19.537], [2.06, 1.909, 20.481], [5.732, 2.057, 16.407], [10.032, 9.467, 17.012], [2.974, 8.524, 17.331], [3.122, 7.158, 22.157], [9.661, 1.499, 19.783], [5.517, 5.406, 24.167], [8.616, 6.382, 16.776], [8.326, 5.409, 24.12], [2.466, -0.008, 18.106], [8.543, -0.12, 19.992], [0.592, 3.659, 22.355], [7.008, 8.917, 20.58], [0.593, 7.159, 22.354], [0.27, 8.908, 24.167], [9.623, 7.158, 23.747], [9.508, 8.573, 19.869], [9.664, 5.912, 19.722], [6.256, 3.823, 15.736], [4.658, 0.21, 19.655], [2.756, 0.107, 20.115], [4.371, 3.656, 23.745], [8.372, 0.158, 22.162], [1.683, 8.954, 20.538], [8.328, 1.91, 24.122], [8.373, 7.157, 22.162], [4.284, 1.305, 17.522], [4.623, 4.939, 20.061], [6.959, 1.908, 22.647], [2.07, 8.854, 15.515], [8.334, 3.8, 18.47], [4.03, 7.996, 19.073], [3.122, 0.158, 22.158], [5.844, 0.158, 22.355], [9.624, 0.157, 23.745], [0.593, 0.158, 22.351], [1.707, 5.41, 22.641], [4.625, 6.119, 18.379], [5.518, 1.907, 24.171], [6.96, 8.908, 22.644], [8.018, 7.031, 19.995], [5.846, 7.157, 22.354], [9.622, 3.657, 23.748], [8.328, 8.91, 24.12], [9.483, 3.489, 20.12], [3.119, 3.658, 22.16], [0.269, 5.408, 24.169], [6.466, 8.468, 9.703], [10.656, 8.957, 15.378], [3.026, 3.142, 12.647], [0.458, 1.503, 17.386], [6.542, 7.28, 18.563], [5.868, 4.595, 17.583], [7.19, 8.538, 16.022], [4.378, 2.658, 19.009], [5.997, 5.837, 15.024], [4.16, 5.482, 13.09], [2.712, 4.865, 15.624], [7.68, 3.647, 11.924], [9.496, 0.806, 13.448], [1.425, 7.466, 18.037], [2.892, 2.078, 16.377], [8.382, 10.289, 14.554], [7.097, 2.136, 20.453], [9.316, 4.721, 16.959], [0.377, 4.412, 14.762], [3.049, 0.702, 14.197]]}, "run_times": ["melt and quench of 2 cells with the learned potential PET-MAD, 64 runs (164 atoms): 2,436 to 5,922 s each on 4 vCPUs (AMD EPYC, Intel Xeon).", "r²SCAN relaxation, 127 runs (164 atoms): 134 to 1,048 s each on 16 vCPUs (AMD EPYC, Intel Xeon).", "HSE06 single point, 4 runs (164 atoms): 400 to 877 s each on 16 vCPUs (AMD EPYC, Intel Xeon)."]}